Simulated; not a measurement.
{"formula": "ZnBeS2", "space_group": "P-4m2", "property": "band gap", "method": {"name": "HSE06, without phonons or spin–orbit coupling, but for the values that name the coupling", "program": "dft", "known_error": "In our tests on crystals other than halides to which it gave 4 to 6 eV, HSE06 missed 14 measured band gaps by 0.4 eV on average, nearly always too narrow, and 28 edges of absorption by as much, either way."}, "structure": {"cell": {"a": 3.608, "c": 5.189}, "sites": [["Zn", "1a", 0, 0, 0], ["Be", "1c", 0.5, 0.5, 0.5], ["S", "2g", 0, 0.5, 0.2772]], "relaxed_in": "r²SCAN", "starting_structure": "a calculated one from the Open Quantum Materials Database"}, "values": {"band_gap_eV": 4.11, "gap_type": "indirect", "valence_top_at": "Γ", "conduction_bottom_at": "M", "least_direct_gap_eV": 4.19, "least_direct_gap_at": "Γ", "band_gap_with_spin_orbit_eV": 4.08}, "ground_state": {"method": "r²SCAN", "program": "dft", "energy_above_hull_meV_per_atom": 32, "band_gap_eV": 3.52, "magnetic_order": "none"}, "notes_on_the_results": {"notes": ["The gap with spin–orbit coupling is HSE06's, less the 0.03 eV that the coupling takes from the gap in r²SCAN on this structure."]}, "run_times": {"this_property": ["HSE06 single point with band energies (4 atoms, 72 k-points, bands at 2 k-points): 7 s on 16 vCPUs (Intel Xeon).", "r²SCAN+SOC single point with band energies (4 atoms, 150 k-points, with a search for the band edges over many further k-points): 23 s on 4 vCPUs (Intel Xeon).", "Together these used 3.4 vCPU-minutes.", "Of these, the runs added for a study of the band edges with spin–orbit coupling (methods run: r²SCAN+SOC) used 92 vCPU-seconds.", "A calculation may also rest on runs that weren't added for it."]}}